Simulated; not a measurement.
{"formula": "Fe5(PO4)2(P2O7)2", "space_group": "P2_1", "property": "effective masses", "method": {"name": "r²SCAN+U without spin–orbit coupling or phonons, as the bare bands' conductivity masses, averaged over each edge's carriers at 300 K", "program": "The DFT code and BoltzTraP2 26.3.1"}, "notes": ["A carrier's mass is the harmonic mean over directions.", "The distance to the next band is the least at one k-point, among the states within 0.1 eV of the edge.", "A density-of-states mass is that of one band with both spins which would hold as many carriers.", "The moments are held in their order, which a real crystal may have lost at 300 K. Another order, even of nearly the same energy, can halve or double a heavy mass.", "Values are capped at 50 mₑ. A heavier mass is only rough, and the interpolation's noise can make it far too light.", "These masses can depend strongly on the U, and with the same U two codes differed by a quarter in one of our tests. Real carriers in such a crystal may hop as small polarons, which are left out.", "Coordinates of k are in the reciprocal axes of the conventional cell.", "The remaining notes are on the crystal's structure and ground state.", "In our tests on oxides, the gap in r²SCAN with a U missed measured ones by 0.5 eV on average, and was about as often too wide as too narrow.", "r²SCAN+U can choose the wrong magnetic order, or give one to a crystal that really has none.", "With a U, an order of the d orbitals can distort a crystal far more than it really does."], "caution": "Some of these results are doubtful; see the notes after them.", "values": {"electron_mass_mₑ": "over 50", "electron_masses_by_direction_mₑ": {"along b": "over 50", "at 3° from a": "over 50", "at 3° from the normal to the ab plane": "over 50"}, "electron_density_of_states_mass_mₑ": 18, "effective_density_of_conduction_states_at_300_K_per_cm3": 1.9e+21, "conduction_bottom_at": "zone-boundary point k = (0.5, 0.5, −0.5)", "distance_to_the_next_conduction_band_of_its_spin_eV": 0.0, "distance_to_the_conduction_bottom_of_the_other_spin_eV": 0.26, "hole_mass_mₑ": "over 50", "hole_masses_by_direction_mₑ": {"along b": "over 50", "at 17° from a": "over 50", "at 17° from the normal to the ab plane": "over 50"}, "hole_density_of_states_mass_mₑ": 16, "effective_density_of_valence_states_at_300_K_per_cm3": 1.6e+21, "valence_top_at": "zone-boundary point k = (0.5, 0, −0.5)", "distance_to_the_next_valence_band_of_its_spin_eV": 0.0, "distance_to_the_valence_top_of_the_other_spin_eV": 1.14}, "structure": {"cell": {"a": 10.44, "b": 6.799, "c": 12.436, "beta": 105.37}, "sites": [["Fe", "2a", 0.0451, 0, 0.1406], ["Fe", "2a", 0.0507, 0.7037, 0.3327], ["Fe", "2a", 0.2598, 0.7128, 0.002], ["Fe", "2a", 0.4488, 0.7215, 0.6708], ["Fe", "2a", 0.4499, 0.4364, 0.8593], ["P", "2a", 0.0254, 0.4617, 0.0847], ["P", "2a", 0.1486, 0.9003, 0.5817], ["P", "2a", 0.1686, 0.5924, 0.7406], ["P", "2a", 0.3285, 0.8434, 0.2582], ["P", "2a", 0.3507, 0.5329, 0.4178], ["P", "2a", 0.4687, 0.9688, 0.9088], ["O", "2a", 0.0194, 0.632, 0.1619], ["O", "2a", 0.0673, 0.4352, 0.7557], ["O", "2a", 0.0779, 0.2747, 0.1484], ["O", "2a", 0.0917, 0.0739, 0.6302], ["O", "2a", 0.094, 0.7077, 0.6317], ["O", "2a", 0.0937, 0.8824, 0.4572], ["O", "2a", 0.1083, 0.5135, 0.9998], ["O", "2a", 0.1106, 0.9251, 0.0058], ["O", "2a", 0.1904, 0.7301, 0.8394], ["O", "2a", 0.1925, 0.9214, 0.2662], ["O", "2a", 0.199, 0.5289, 0.379], ["O", "2a", 0.2953, 0.5102, 0.7221], ["O", "2a", 0.2988, 0.8971, 0.6198], ["O", "2a", 0.3065, 0.6968, 0.164], ["O", "2a", 0.3879, 0.9193, 0.9956], ["O", "2a", 0.3911, 0.5023, 0.0058], ["O", "2a", 0.3945, 0.7376, 0.3717], ["O", "2a", 0.4057, 0.5476, 0.542], ["O", "2a", 0.4113, 0.369, 0.3655], ["O", "2a", 0.4167, 0.1503, 0.843], ["O", "2a", 0.4241, 0.0046, 0.2466], ["O", "2a", 0.4725, 0.7896, 0.8352]], "relaxed_in": "r²SCAN+U (U = 2.5 eV on Fe)", "starting_structure": "a calculated one from the Materials Project"}, "ground_state": {"method": "r²SCAN+U", "program": "dft", "energy_above_hull_meV_per_atom": 19, "magnetic_order": "ferrimagnetic"}, "notes_on_the_results": {"notes": ["The conduction band comes within 0.02 eV of its bottom at the zone-boundary point k = (0.5, 0.5, 0) too.", "Electrons, whose edge lies at the zone-boundary point k = (0.5, 0.5, −0.5): 73 mₑ along b, 5700 at 3° from a and 29000 at 3° from the normal to the ab plane, with a harmonic mean of 210. Their band comes within 0.02 eV of that edge at the zone-boundary point k = (0.5, 0.5, 0), where the gap counts as direct. Their density-of-states mass, that of one band with both spins which would hold as many carriers as all their valleys do, is 17.8 mₑ. Two bands of one spin meet at the edge, to within 5 meV. The other spin's edge lies about 0.26 eV higher.", "The valence band comes within 0.02 eV of its top at the zone-boundary point k = (0.5, 0.5, 0) too.", "Holes, whose edge lies at the zone-boundary point k = (0.5, 0, −0.5): 340 mₑ along b, 640 at 17° from a and 1300 at 17° from the normal to the ab plane, with a harmonic mean of 570. Their band comes within 0.02 eV of that edge at the zone-boundary point k = (0.5, 0.5, 0), where the gap counts as direct. Their density-of-states mass, that of one band with both spins which would hold as many carriers as all their valleys do, is 15.8 mₑ. At the edge's own wavevector, the next band of its spin lies 0.02 eV lower. Among the states within 0.1 eV of the edge, that vertical distance falls to zero. The other spin's edge lies about 1.14 eV lower.", "HSE06 puts the conduction bottom at zone-boundary point k = (0.5, 0, −0.5), so the electrons' masses may differ from these.", "The gap of these bands, 0.56 eV, is well under HSE06's, 1.04, but HSE06 can overstate the gaps of such compounds, so either may be the nearer.", "The real crystal may be a metal, without these band edges.", "The remaining notes are on the crystal's structure and ground state.", "The crystal's relaxation began in space group P2_1/c with 66 atoms in the primitive cell, and didn't keep that symmetry."], "on_the_method": {"known_error": "We have no test on magnets or on bands as narrow as its electrons' and holes', whose masses depend strongly on the functional and the U, and whose real carriers often hop as small polarons."}}, "run_times": {"this_property": ["r²SCAN+U single point with band energies, 6 runs (66 atoms, 50 k-points, spin-polarised): from 1.8 min (bands at 40 k-points) to 16 min (bands at 160 k-points) on 16 vCPUs, summing to 62 min.", "BoltzTraP2, band interpolation and Boltzmann transport (66 atoms, 17 bands, 22 irreducible k-points): 3 s on 4 vCPUs (Intel Xeon).", "Together these used 17 vCPU-hours."]}}